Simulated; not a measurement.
{"material": "amorphous Al₅₀Hf₃₃Y₁₇ oxide", "nominal_atomic_percent": {"Al": 18.76, "Hf": 12.38, "O": 62.48, "Y": 6.38}, "how_its_cells_were_made": "The learned potential PET-MAD-S 1.6 cooled 6 melts of about 97 atoms (starting temperature 4000 to 4300 K) at 87 to 94 K/ps, with its pressure corrected to DFT's, to 45% of their starting temperature, and then to 300 K in a few ps. VASP, in r²SCAN+rVV10 without spin, then relaxed each glass's atoms and volume at 0 K. Springs kept the hot anions from pairing. So fast a quench leaves more disorder than a real glass has, and the composition may really crystallise or unmix.", "cell": "Number 2 of 6. One cell's values scatter about the glass's.", "atoms_in_the_cell": {"Al": 19, "Hf": 12, "O": 63, "Y": 7}, "structure": {"method": "A learned potential's quench, last relaxed in r²SCAN+rVV10 by our DFT code.", "cubic_cell_side_angstrom": 10.59, "positions_angstrom": {"Al": [[10.31, 1.63, 6.2], [4.8, 9.47, 7.54], [6.6, 9.78, 9.89], [2.57, 4.48, 2.43], [7.91, 7.77, 4.72], [7.1, 7.09, 7.58], [3.05, 4.69, 9.88], [8.88, 0.3, 8.74], [2.89, 1.58, 2.82], [8.81, 3.33, 0.54], [8.81, 0.29, 1.41], [8.01, 2.22, 3.87], [0.9, 9.54, 0.07], [8.35, 4.79, 5.94], [3.85, 0.64, 5.48], [8.17, 5.84, 2.33], [9.42, 5.05, 8.68], [2.62, 2.68, 7.7], [8.96, 7.79, 10.04]], "Hf": [[3.9, 8.26, 10.45], [1.41, 10.43, 7.61], [0.38, 6.72, 4.79], [7.19, 10.5, 6.29], [4.22, 5.73, 6.99], [3.63, 0.99, 10.3], [2.89, 8.3, 5.59], [5.52, 3.31, 1.21], [6.87, 2.58, 8.73], [5.2, 6.15, 3.23], [3.14, 8.85, 2.71], [1.47, 7.21, 8.31]], "O": [[1.52, 5.56, 3.37], [3.12, 4.4, 7.95], [5.02, 5.32, 5.24], [7.15, 6.87, 3.44], [7.59, 3.87, 4.66], [4.69, 4.67, 10.51], [2.22, 9.07, 9.25], [1.76, 0.55, 0.35], [9.98, 4.29, 10.17], [9.81, 6.29, 3.08], [8.89, 4.17, 2.11], [5.97, 8.08, 10.19], [3.84, 7.35, 4.04], [0.8, 0.34, 5.68], [0.25, 5.77, 8.07], [2.53, 2.96, 9.76], [4.17, 9.91, 1.22], [2.24, 6.42, 6.19], [7.04, 0.5, 8.49], [6.9, 1.36, 4.96], [4.03, 9.71, 4.4], [7.78, 6.54, 6.05], [7.02, 9.27, 4.71], [1.93, 8.29, 1.11], [5.44, 2.03, 10.07], [5.29, 0.3, 6.54], [2.06, 5.02, 0.83], [8.4, 4.13, 7.58], [1.04, 8.51, 6.84], [3.88, 2.08, 1.45], [2.83, 1.03, 8.43], [7.12, 10.48, 0.91], [9.69, 2.24, 4.69], [5.84, 6.01, 8.12], [6.49, 5.19, 1.83], [4.15, 7.82, 7.15], [3.08, 6.54, 9.41], [3.33, 2.26, 6.12], [10.12, 9.67, 1.33], [4.29, 4.37, 2.78], [8.53, 0.49, 3.15], [9.62, 1.86, 1.11], [3.16, 9.99, 6.67], [4.38, 7.28, 1.63], [6.7, 2.32, 2.56], [8.31, 6.6, 8.85], [4.31, 1.49, 3.93], [8.35, 9.32, 9.51], [1.49, 8.33, 4.0], [0.13, 7.78, 9.94], [1.8, 2.96, 2.93], [2.02, 0.07, 2.98], [8.56, 6.77, 0.82], [4.76, 9.94, 9.28], [9.07, 0.55, 6.93], [5.82, 3.22, 7.24], [7.25, 3.78, 10.41], [0.03, 10.53, 9.16], [6.58, 8.76, 7.39], [0.77, 2.21, 7.53], [10.05, 5.05, 5.42], [9.59, 8.25, 4.8], [8.85, 1.99, 9.32]], "Y": [[0.02, 10.08, 3.74], [0.51, 6.52, 1.27], [10.49, 3.92, 3.54], [6.12, 0.14, 3.02], [0.52, 2.12, 9.95], [5.38, 3.11, 5.15], [6.43, 5.97, 10.33]]}}, "density": {"method": "The volume that VASP's r²SCAN+rVV10 gave after the learned potential's quench.", "known_error": "It was 4% from the measured density (root mean square) in 45 oxide glasses and dense films.", "g_per_cm3": 5.99}, "thermal_conductivity": {"method": "Calculated by the harmonic theory of Allen and Feldman, in r²SCAN+rVV10 without spin, by our plane-wave PAW DFT code. That relaxed the cell's atoms again at its volume, to 0.003 eV/Å, and found its force constants by perturbation theory, at 500 eV and Γ. They were interpolated to 4×4×4 wavevectors, with the long-ranged forces of the Born charges. A mode's diffusivity sums its couplings to the others by the heat flux, and we gave that sum's delta function a Gaussian's standard deviation of 1.3 meV, which is four spacings of the lower half of the modes. The modes have Bose–Einstein statistics, and the structure is frozen at every temperature. Anharmonicity, the long free paths of sound waves, any electrons' heat and a film's interfaces are left out.", "known_error": "It usually reads low, and it failed its check on films. For about 55 bulk oxide glasses at room temperature, it gave a median 0.8 of the measured value, and 0.65 to 1.1 for eight in ten. About a quarter of those were measured as diffusivities, which we multiplied by our own heat capacities. For 19 oxide and nitride films the median was 0.8 too, but that range was 0.5 to 1.6, and it predicted the changes between one laboratory's films no better than assuming none. In–Zn and In–Ga–Zn oxides read 0.45 to 0.75, and no oxide of Hf or Zr could be checked. Other temperatures are nearly unchecked, and the cold values can be much lower still, as Si₃N₄'s was at 100 K.", "at_300_k_w_per_m_k": 0.945, "along_x_y_and_z_at_300_k_w_per_m_k": [0.867, 0.936, 1.03], "by_temperature_w_per_m_k": {"100 K": 0.403, "150 K": 0.598, "200 K": 0.75, "250 K": 0.863, "300 K": 0.945, "400 K": 1.05, "500 K": 1.11, "600 K": 1.15}}, "dielectric_response": {"method": "Perturbation theory in r²SCAN+rVV10 by our DFT code, on a shifted 2×2×2 mesh, with the ions' part from the harmonic modes at Γ. One soft mode can dominate that part in a cell.", "known_error": "These weren't themselves checked against measurements. In 356 oxide cells both constants were a median 2% above those of a method in VASP, whose static constant erred by about 25% against measured oxides. That one was 1.6 to 1.8 times too high for five of nine films with much La or Zr, and only 0.4 to 0.6 of the four highest measured constants, those of Nb₂O₅, SrTa₂O₆, LaLuO₃ and a bismuth borate.", "electronic_dielectric_constant": 3.62, "static_dielectric_constant": 15.7, "mean_born_charges_e": {"Al": 2.91, "Hf": 4.67, "O": -2.18, "Y": 3.73}}, "run_times": ["r²SCAN+rVV10 relaxation, perturbation theory with a field and Allen–Feldman sums in our DFT code (101 atoms): 555 s on 16 vCPUs (AMD EPYC)."]}